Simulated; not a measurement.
{"material": "amorphous SiO₂/largely crystalline HfO₂ with an oxide layer of 75% Ge and 25% Zr", "family": "dipole layers between amorphous silica and largely crystalline hafnia", "design": {"dopant": "Zr", "codopant": "Ge", "share": 75}, "added_cations_1e14_per_cm2": {"Ge": 5.44, "Zr": 1.81}, "method": "Learned potentials made this structure. NEP89 quenched the two films, and PET-MAD relaxed them, and then, with every mass set to 25 u, melted the middle of the stack at 5000 K, held it at 3200 K for 4.5 ps, cooled it to 1400 K in 9 ps and then to 100 K, and relaxed it. r²SCAN at 500 eV (PAW, Γ point, dipole correction) then relaxed it for up to 12 steps, towards 0.12 eV/Å. Atoms tagged 0 stayed where the potentials put them, and those tagged 2 moved as one body. The undoped stacks' and crystalline oxides' values were calculated beforehand in the DFT code, with the same PAW files. A threshold shift is the vacuum step of a blank, which is the same stack with a layer of HfO₂, less this stack's.", "check_against_measurements": "This method missed its check: for six elements, differences between mean shifts were 0.32 V off, where 0.25 was allowed and predicting no change gives 0.44. That supports a large change's direction, and not its size. The other quantities are unchecked. No measured shift was compared for Ge. No measured shift was compared for Zr.", "limits": "There is no silicon channel, gate metal or fixed charge, and the layer was put at the interface by hand. The potentials have no explicit long-range electrostatics. PET-MAD's energies favour large dipoles more than r²SCAN's do, so it probably exaggerates differences between layers. The slab's free faces can set its gap. The melt's height is fixed by an assumed volume for each oxide, which the added thickness mostly repeats.", "note": "This is one small glass. Its step scatters from glass to glass by 0.6 to 1.2 V, depending on the layer, so only the mean of many is a prediction. A state's shares are as the DFT code divides it among the atoms, and another division would give other shares.", "zero_of_the_shifts": "The blank only adds HfO₂ to HfO₂, which should shift nothing, yet its vacuum step lies 0.26 ± 0.05 V from that of the stack with no layer, for an unknown cause. So the zero of these shifts is unsure by about that much, and those from the blank were mostly more negative than the measured ones. This layer's mean shift is negative from the blank and positive from the stack with no layer, so the calculation doesn't show which way it moves a threshold.", "threshold_shift_of_all_cells_V": {"mean": -0.076, "standard_error": 0.07, "cells": 124, "mean_from_the_stack_with_no_layer": 0.179}, "left_out_of_the_mean_because": "the gap was under 0.2 eV", "r2SCAN": {"vacuum_step_hafnia_less_silica_eV": -4.421, "slab_gap_eV": 0.03, "highest_filled_state_shares": {"Si": 0.04, "O": 0.95, "Hf": 0.0, "Ge": 0.0, "Zr": 0.0}, "lowest_empty_state_shares": {"Si": 0.0, "O": 0.45, "Hf": 0.49, "Ge": 0.06, "Zr": 0.0}, "threshold_shift_V": 2.816, "largest_force_left_eV_per_angstrom": 0.164, "dopants": {"Ge": {"effective_coordination_number": 3.95, "oxygen_bond_angstrom": 1.76, "share_of_its_oxygens_on_Si": 0.14, "share_of_its_oxygens_on_Hf": 0.62}, "Zr": {"effective_coordination_number": 4.12, "oxygen_bond_angstrom": 1.991, "share_of_its_oxygens_on_Si": 0.67, "share_of_its_oxygens_on_Hf": 0.11}}, "Si_O_Si_bridges": 42, "oxygens_on_one_Si": 12, "O_O_bonds": 0}, "structure_from_the_learned_potentials": {"cell_angstrom": [10.5, 10.5, 29.0], "elements": "Si Si O O Si O O Si O Si Si Si O O O O Si Si O O O O Si O O O O O Si O Si O O O O O Si O Si O Si O O O O O O O O O Si O Si Si Si Si O Si O O O O O Si Si O O O O O O Si O Hf O Hf O O O O O O O O O Hf O Hf Hf O O O O O O Hf Hf O Hf Hf O O O O O O Hf Hf O Hf Hf Hf O O Hf O Hf O O Hf O Hf O O Hf Hf O Hf O O O O O O Hf O O O O Hf O Hf O O O O O Ge O O O Ge Ge O O O O Ge O Zr O Ge O Zr Ge O O O", "tags": "011000010001101000101101010110100101011010111000000101110001111011010101222121111121211212211212111121122221112122212222222212112221112211221111111111111111111111111111", "positions_angstrom": [[4.136, 7.156, 6.238], [6.642, 0.652, 12.287], [7.829, 1.59, 11.742], [8.192, 3.64, 8.556], [0.783, 10.255, 5.89], [3.46, 0.611, 8.922], [5.888, 6.121, 8.456], [2.644, 9.089, 12.504], [10.328, 5.417, 7.835], [1.398, 2.364, 6.383], [1.23, 7.497, 5.809], [6.068, 8.266, 11.285], [7.054, 10.366, 13.782], [1.045, 3.868, 5.959], [2.93, 2.564, 10.357], [9.166, 0.664, 8.755], [3.33, 0.616, 7.314], [4.938, 7.411, 8.853], [6.521, 4.154, 13.063], [4.761, 0.127, 6.775], [5.457, 1.684, 12.662], [10.38, 5.647, 14.053], [5.347, 4.935, 7.434], [3.988, 3.722, 13.222], [4.253, 4.158, 8.344], [5.993, 7.717, 12.827], [7.31, 9.97, 6.991], [1.334, 6.601, 9.769], [8.977, 7.57, 10.822], [4.71, 5.647, 6.119], [9.37, 2.218, 11.834], [0.608, 2.029, 7.764], [0.932, 1.259, 5.254], [1.066, 0.642, 9.924], [3.703, 7.352, 7.797], [3.334, 5.244, 10.56], [5.804, 9.42, 7.059], [5.249, 3.578, 10.8], [10.182, 5.16, 12.529], [8.168, 1.87, 6.609], [10.439, 1.535, 9.173], [9.794, 10.191, 6.486], [6.756, 0.261, 16.385], [6.16, 9.91, 11.386], [1.204, 5.184, 11.969], [0.265, 6.257, 5.366], [1.03, 7.616, 7.438], [5.348, 8.243, 5.991], [2.071, 10.156, 6.908], [5.714, 8.797, 8.563], [7.937, 3.423, 6.983], [9.979, 2.536, 10.366], [8.584, 0.428, 7.233], [2.615, 0.924, 10.247], [3.892, 3.854, 9.932], [2.125, 6.185, 11.089], [6.418, 3.913, 6.806], [10.377, 4.962, 6.272], [2.784, 7.264, 5.381], [4.8, 7.637, 10.473], [2.533, 7.575, 11.869], [9.452, 3.686, 12.584], [3.799, 9.167, 13.678], [0.256, 6.779, 8.603], [5.328, 3.297, 12.374], [7.383, 7.67, 10.622], [2.973, 2.084, 6.685], [9.512, 7.518, 9.292], [0.846, 8.879, 5.039], [9.315, 6.189, 11.632], [8.918, 4.305, 6.028], [7.814, 0.587, 15.218], [3.56, 0.312, 23.897], [10.18, 7.31, 22.434], [6.046, 2.061, 22.134], [8.458, 5.516, 19.907], [6.044, 5.56, 22.141], [2.994, 7.733, 16.504], [2.114, 0.236, 19.519], [5.328, 3.711, 15.874], [5.923, 8.175, 15.521], [9.244, 10.444, 15.222], [0.795, 9.058, 22.141], [9.883, 7.324, 20.238], [0.793, 5.561, 22.147], [0.467, 7.216, 18.411], [0.123, 6.963, 16.481], [2.267, 2.061, 23.526], [6.143, 0.311, 18.25], [8.809, 3.809, 23.902], [8.77, 2.066, 21.938], [7.409, 0.322, 19.863], [10.195, 1.888, 18.437], [3.522, 2.068, 21.942], [4.865, 2.002, 18.426], [10.18, 3.81, 22.431], [3.374, 2.098, 19.774], [2.345, 2.492, 17.962], [4.14, 9.047, 15.566], [8.601, 2.051, 19.819], [6.045, 9.059, 22.138], [7.312, 8.874, 18.26], [7.334, 3.762, 20.147], [3.521, 9.058, 21.945], [3.558, 3.81, 23.9], [8.767, 5.559, 21.945], [2.266, 5.559, 23.53], [3.458, 9.128, 19.856], [2.181, 7.524, 19.573], [8.602, 9.055, 19.839], [2.266, 9.059, 23.529], [0.617, 3.77, 18.427], [8.809, 0.313, 23.892], [8.807, 7.31, 23.904], [7.515, 9.059, 23.526], [3.927, 0.316, 16.422], [10.183, 0.311, 22.425], [6.368, 3.809, 23.951], [3.518, 5.559, 21.944], [7.517, 2.061, 23.522], [3.557, 7.309, 23.899], [4.933, 0.311, 22.427], [6.37, 0.312, 23.952], [1.118, 3.809, 23.958], [3.222, 5.58, 19.85], [7.515, 5.559, 23.529], [8.272, 5.251, 15.734], [6.068, 3.72, 18.583], [1.12, 0.311, 23.952], [1.117, 7.312, 23.961], [6.367, 7.311, 23.954], [4.646, 3.936, 20.139], [4.567, 0.335, 20.311], [1.927, 5.554, 18.067], [4.929, 3.81, 22.426], [8.769, 9.056, 21.943], [7.368, 7.3, 20.209], [9.935, 0.288, 20.277], [0.795, 2.062, 22.138], [4.93, 7.308, 22.428], [10.223, 9.165, 18.436], [6.063, 7.364, 18.702], [9.881, 5.502, 18.512], [2.119, 3.872, 19.989], [2.631, 2.387, 15.209], [7.852, 2.159, 14.912], [3.045, 5.192, 15.366], [2.525, 1.348, 16.6], [0.232, 4.065, 16.49], [1.237, 0.223, 16.941], [8.621, 8.085, 14.115], [10.024, 5.493, 15.733], [0.521, 0.277, 18.609], [9.496, 8.86, 11.625], [4.78, 9.068, 18.317], [9.877, 3.742, 20.24], [1.322, 9.298, 13.408], [3.788, 3.658, 14.934], [10.109, 1.067, 12.678], [7.125, 3.928, 14.893], [4.657, 7.279, 20.265], [3.132, 6.053, 16.836], [4.437, 5.789, 18.056], [9.936, 9.698, 13.386], [6.968, 8.336, 14.116], [6.988, 5.56, 18.35], [2.944, 10.339, 11.454], [7.362, 2.252, 18.149]]}, "structure_after_r2SCAN": {"cell_angstrom": [10.5, 10.5, 29.0], "elements": "Si Si O O Si O O Si O Si Si Si O O O O Si Si O O O O Si O O O O O Si O Si O O O O O Si O Si O Si O O O O O O O O O Si O Si Si Si Si O Si O O O O O Si Si O O O O O O Si O Hf O Hf O O O O O O O O O Hf O Hf Hf O O O O O O Hf Hf O Hf Hf O O O O O O Hf Hf O Hf Hf Hf O O Hf O Hf O O Hf O Hf O O Hf Hf O Hf O O O O O O Hf O O O O Hf O Hf O O O O O Ge O O O Ge Ge O O O O Ge O Zr O Ge O Zr Ge O O O", "tags": "011000010001101000101101010110100101011010111000000101110001111011010101222121111121211212211212111121122221112122212222222212112221112211221111111111111111111111111111", "positions_angstrom": [[4.136, 7.156, 6.238], [6.573, 0.71, 12.16], [7.781, 1.642, 11.66], [8.192, 3.64, 8.556], [0.783, 10.255, 5.89], [3.46, 0.611, 8.922], [5.888, 6.121, 8.456], [2.623, 9.145, 12.491], [10.328, 5.417, 7.835], [1.398, 2.364, 6.383], [1.23, 7.497, 5.809], [6.021, 8.316, 11.258], [6.969, 10.39, 13.621], [1.045, 3.868, 5.959], [2.938, 2.59, 10.363], [9.166, 0.664, 8.755], [3.33, 0.616, 7.314], [4.938, 7.411, 8.853], [6.639, 4.21, 12.887], [4.761, 0.127, 6.775], [5.437, 1.783, 12.605], [10.356, 5.981, 13.726], [5.347, 4.935, 7.434], [4.115, 4.011, 12.982], [4.253, 4.158, 8.344], [5.889, 7.803, 12.828], [7.31, 9.97, 6.991], [1.325, 6.667, 9.792], [8.967, 7.565, 10.756], [4.71, 5.647, 6.119], [9.33, 2.232, 11.839], [0.608, 2.029, 7.764], [0.932, 1.259, 5.254], [1.048, 0.687, 9.926], [3.703, 7.352, 7.797], [3.367, 5.282, 10.533], [5.804, 9.42, 7.059], [5.309, 3.582, 10.65], [10.177, 5.176, 12.34], [8.168, 1.87, 6.609], [10.412, 1.572, 9.161], [9.794, 10.191, 6.486], [6.224, 0.573, 15.958], [6.07, 9.966, 11.285], [1.221, 5.134, 11.861], [0.265, 6.257, 5.366], [1.03, 7.616, 7.438], [5.348, 8.243, 5.991], [2.071, 10.156, 6.908], [5.714, 8.797, 8.563], [7.937, 3.423, 6.983], [9.991, 2.544, 10.409], [8.584, 0.428, 7.233], [2.598, 0.957, 10.22], [3.888, 3.873, 9.894], [2.154, 6.213, 11.069], [6.418, 3.913, 6.806], [10.377, 4.962, 6.272], [2.784, 7.264, 5.381], [4.777, 7.639, 10.472], [2.533, 7.595, 11.916], [9.462, 3.709, 12.615], [3.818, 9.371, 13.632], [0.256, 6.779, 8.603], [5.414, 3.385, 12.215], [7.372, 7.736, 10.671], [2.973, 2.084, 6.685], [9.51, 7.588, 9.237], [0.846, 8.879, 5.039], [9.27, 6.09, 11.381], [8.918, 4.305, 6.028], [7.584, 0.669, 15.028], [3.436, 0.952, 23.419], [10.056, 7.95, 21.956], [5.922, 2.7, 21.656], [8.32, 6.147, 19.417], [5.919, 6.2, 21.663], [2.913, 8.397, 16.238], [1.992, 0.84, 19.032], [5.356, 4.166, 15.654], [5.883, 8.321, 15.618], [8.913, 10.372, 15.264], [0.67, 9.698, 21.663], [9.779, 7.956, 19.786], [0.668, 6.201, 21.669], [0.387, 7.839, 17.936], [0.029, 7.519, 16.02], [2.143, 2.701, 23.048], [5.96, 0.976, 17.956], [8.684, 4.449, 23.424], [8.645, 2.706, 21.46], [7.298, 0.978, 19.498], [10.035, 2.539, 18.027], [3.398, 2.707, 21.464], [4.695, 2.66, 17.989], [10.055, 4.45, 21.953], [3.223, 2.743, 19.313], [2.16, 3.094, 17.567], [4.275, 9.692, 15.464], [8.439, 2.7, 19.343], [5.92, 9.699, 21.66], [7.194, 9.608, 17.851], [7.213, 4.379, 19.594], [3.396, 9.698, 21.467], [3.434, 4.45, 23.422], [8.642, 6.199, 21.467], [2.142, 6.199, 23.052], [3.335, 9.714, 19.371], [2.064, 8.139, 19.157], [8.499, 9.673, 19.375], [2.141, 9.698, 23.051], [0.515, 4.403, 18.04], [8.684, 0.953, 23.414], [8.683, 7.95, 23.426], [7.391, 9.698, 23.048], [3.608, 0.941, 16.087], [10.059, 0.95, 21.947], [6.243, 4.449, 23.473], [3.393, 6.199, 21.466], [7.392, 2.701, 23.044], [3.433, 7.949, 23.421], [4.808, 0.951, 21.949], [6.245, 0.952, 23.474], [0.993, 4.448, 23.48], [3.145, 6.215, 19.373], [7.39, 6.199, 23.051], [8.2, 5.562, 15.445], [5.881, 4.376, 18.027], [0.996, 0.951, 23.474], [0.993, 7.952, 23.483], [6.242, 7.95, 23.476], [4.548, 4.573, 19.676], [4.492, 0.938, 19.805], [1.858, 6.174, 17.609], [4.805, 4.45, 21.948], [8.645, 9.696, 21.465], [7.269, 7.933, 19.658], [9.828, 0.914, 19.82], [0.671, 2.702, 21.66], [4.805, 7.948, 21.95], [10.126, 9.77, 18.0], [5.991, 7.998, 18.083], [9.785, 6.147, 18.077], [2.022, 4.507, 19.584], [2.463, 3.125, 14.863], [7.829, 2.22, 14.744], [3.201, 5.831, 14.902], [2.251, 1.995, 16.146], [0.171, 4.624, 16.134], [0.913, 0.936, 16.451], [8.518, 8.034, 14.09], [9.902, 6.012, 15.363], [0.366, 0.912, 18.163], [9.543, 8.767, 11.682], [4.646, 9.691, 17.823], [9.742, 4.39, 19.806], [1.306, 9.374, 13.409], [3.825, 4.201, 14.652], [9.958, 1.052, 12.755], [7.236, 4.05, 14.697], [4.578, 7.92, 19.761], [3.07, 6.691, 16.37], [4.363, 6.334, 17.602], [9.884, 9.661, 13.417], [6.878, 8.329, 14.131], [6.901, 6.183, 17.853], [2.915, 10.369, 11.429], [7.167, 2.795, 17.644]]}, "run_times": ["melt and quench of 2 cells with the learned potential PET-MAD, 64 runs (168 atoms): 2,061 to 5,232 s each on 4 vCPUs (AMD EPYC, Intel Xeon).", "r²SCAN relaxation, 128 runs (168 atoms): 105 to 713 s each on 16 vCPUs (AMD EPYC, Intel Xeon).", "HSE06 single point, 3 runs (168 atoms): 410 to 518 s each on 16 vCPUs (AMD EPYC)."]}